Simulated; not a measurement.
{"formula": "HfAl3", "space_group": "I4/mmm", "property": "relaxed structure and ground state", "method": {"name": "PBEsol", "program": "dft", "in_general": "The crystal is relaxed with density functional theory in a plane-wave PAW code, using PBEsol, a GGA functional, with spin. DFT starts from a learned potential's guess (PET-MAD or PET-OMat) where that lies near the starting structure, and from the starting structure too where the guess goes far. A few collinear magnetic orders are tried wherever a moment survives, and the relaxation keeps the starting symmetry unless such an order lowers it. All this is at 0 K, for perfectly ordered crystals, without zero-point energy, spin–orbit coupling, a Hubbard U or long-range dispersion forces."}, "values": {"volume_Å3_per_atom": 16.75, "density_g_per_cm3": 6.43, "formation_energy_eV_per_atom": -0.411, "band_gap_eV": 0.0, "magnetic_order": "none"}, "structure": {"cell": {"a": 3.966, "c": 17.043}, "sites": [["Hf", "4e", 0, 0, 0.1194], ["Al", "4c", 0, 0.5, 0], ["Al", "4d", 0, 0.5, 0.25], ["Al", "4e", 0, 0, 0.3752]], "relaxed_in": "PBEsol", "starting_structure": "a calculated one from the Materials Project", "before_relaxation": {"space_group": "I4/mmm", "cell": {"a": 3.97, "c": 17.086}, "sites": [["Hf", "4e", 0, 0, 0.1194], ["Al", "4c", 0, 0.5, 0], ["Al", "4d", 0, 0.5, 0.25], ["Al", "4e", 0, 0, 0.3751]]}}, "notes_on_the_results": {"notes": ["Relaxed HfAl₃: space group I4/mmm, 8 atoms in the primitive cell, 16.75 Å³ per atom, 6.43 g/cm³", "Neighbours: Hf has 12 Al (4 at 2.81, 4 at 2.84 and 4 at 2.98 Å) [cuboctahedron]. Al1 has 8 Al (4 at 2.80 and 4 at 2.91 Å) and 4 Hf at 2.84 Å [cuboctahedron]. Al2 has 8 Al (4 at 2.80 and 4 at 2.91 Å) and 4 Hf at 2.98 Å [cuboctahedron]. Al3 has 4 Hf at 2.81 Å and 8 Al at 2.91 Å [cuboctahedron]. The shortest Hf–Hf distance is 3.97 Å.", "Formation energy: −0.411 eV per atom, from hcp Hf (space group P6_3/mmc) and fcc Al (space group Fm-3m).", "Magnetism: no moments survive from a start with parallel spins.", "Band gap (PBEsol): none, so it is a metal. The density of states at the Fermi level, averaged over about 0.1 eV, is 0.29 per eV per atom."]}, "run_times": {"this_calculation": ["The learned potential PET-MAD, first guess at the structure, which DFT may not use (8 atoms): 7 s on 4 vCPUs (AMD EPYC).", "PBEsol single point, 4 runs (8 atoms): from 3 s (64 k-points, spin-polarised) to 5 s (675 k-points) on 4 vCPUs (AMD EPYC), summing to 15 s.", "PBEsol relaxation (8 atoms, 400 k-points, 5 steps): 7 s on 4 vCPUs (AMD EPYC).", "PBEsol single point with band energies (8 atoms, 400 k-points, bands at 157 k-points): 7 s on 4 vCPUs (AMD EPYC).", "Together these used 2.4 vCPU-minutes."]}}